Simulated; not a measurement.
{"formula": "CaAs2O6", "space_group": "C2/c", "property": "orbital make-up of the electronic states", "method": {"name": "r²SCAN, with Löwdin's projections of the states", "program": "our DFT code", "known_error": "In our tests on 61 crystals, our DFT code and VASP agreed within 0.05 eV on a centre and 1 point on a share nine times in ten, but another choice of orbitals often changes a share by 10 to 60% of itself, and typically moves a centre by 0.1 eV, or by 0.3 for an early metal's d and 0.7 for a metal's p."}, "notes": ["Our DFT code projects the states on free atoms' orbitals, made orthogonal by Löwdin's method, and our own script averages over energy, so counts and shares are approximate.", "A shell's centre is the mean energy of the middle 80% of its filled states, over all its element's atoms, and its marks are the means around their 10% and 90% points. Its count includes its share of the bonds, so a formally empty shell has one too.", "What a shell has below the lowest energy that is counted, as in the 2s bands of N, O and F, is left out, so its count can be short.", "Energies are from the valence-band top, and states are counted down to −12 eV, or −17 for As 4s. A shell may have gaps between its marks, so its centre is a mean and needn't be a level. Weight in a distant band can pull a mark far out, and the centre too.", "The shares of the highest filled and the lowest empty state are means over any states that are degenerate with them. Those within 0.3 eV can differ, since a flatter band nearby can outweigh that state.", "The empty d shell of Ca is projected on for the shares, and not for the counts.", "The d shell of Ca is wide enough to take in part of the neighbours' states, so its weight in the filled states can be too high.", "The remaining notes are on the crystal's structure and ground state.", "The gap in r²SCAN is typically 20 to 30% too narrow, by our tests."], "caution": "Some of these results are doubtful; see the notes after them.", "values": {"filled_shells": {"As 4s": {"electrons_per_atom": 0.6, "centre_eV": -9.22, "lower_mark_eV": -11.1, "upper_mark_eV": -7.4}, "As 4p": {"electrons_per_atom": 1.2, "centre_eV": -5.34, "lower_mark_eV": -6.8, "upper_mark_eV": -3.3}, "O 2p": {"electrons_per_atom": 5.0, "centre_eV": -2.75, "lower_mark_eV": -6.6, "upper_mark_eV": -0.8}}, "shares_within_0.3_eV_of_the_valence_band_top_percent": {"O 2p": 98, "Ca 3d": 1, "the rest": 1}, "shares_within_0.3_eV_of_the_conduction_band_bottom_percent": {"As 4s": 30, "O 2p": 28, "As 4p": 1, "the rest": 41}, "shares_of_the_highest_filled_state_percent": {"O 2p": 99, "the rest": 1}, "shares_of_the_lowest_empty_state_percent": {"As 4s": 29, "O 2p": 24, "As 4p": 1, "the rest": 46}}, "structure": {"cell": {"a": 7.088, "b": 17.163, "c": 4.909, "beta": 133.75}, "sites": [["Ca", "4e", 0, 0.1519, 0.25], ["As", "4e", 0, 0.5347, 0.25], ["As", "4e", 0, 0.6932, 0.25], ["O", "8f", 0.1767, 0.2675, 0.1775], ["O", "8f", 0.2002, 0.3813, 0.8175], ["O", "8f", 0.1996, 0.4662, 0.2597]], "relaxed_in": "r²SCAN", "starting_structure": "a guess, made by putting other elements into another crystal's structure, and relaxing or resizing it with learned potentials"}, "ground_state": {"method": "r²SCAN", "program": "our DFT code", "energy_above_hull_meV_per_atom": 80, "magnetic_order": "none"}, "notes_on_the_results": {"notes": ["The rest of the states lies in shells that aren't named, such as most elements' outer s, or in no orbital, as between the atoms. At the conduction-band bottom it is so large that the named shells are a poor description. Most metals' empty p shells aren't projected on, so their neighbours' counts and shares take in part of that weight.", "The remaining notes are on the crystal's structure and ground state.", "The crystal lies 80 meV per atom above another structure of this formula, one from the Materials Project in space group P-31m."]}, "run_times": {"this_property": ["Our DFT code, r²SCAN single point with density of states, 2 runs (18 atoms, 6×6×6 k-mesh, 12×12×12 k-mesh for the density of states): 38 to 70 s each on 16 vCPUs (AMD EPYC).", "Of these, the runs added for the analysis of the shells (methods run: r²SCAN) used 10 vCPU-minutes.", "Of these, the runs added for the analysis of the band edges (methods run: r²SCAN) used 19 vCPU-minutes.", "A calculation may also rest on runs that weren't added for it."]}}